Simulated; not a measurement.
{"molecule": "Fe(CO)4(PH3)", "what": "How tetracarbonyl(phosphine)iron ionises, takes up an electron and breaks into ions, in the gas", "formula": "C4H3FeO4P", "ligands": {"CO": "carbonyl", "PH3": "phosphine"}, "about": "Each species is calculated as one molecule in vacuum, in its lowest form found. Molecules are chosen to fill series, and some have never been made.", "series": ["The ions of M(CO)4(PH3), in the gas", "The ions of Fe(CO)4L (L neutral), in the gas", "Ions by the loss of CO from M(CO)4(PH3), in the gas", "Ions by the loss of CO from Fe(CO)4L (L neutral), in the gas", "Ions by the loss of PH3 from M(CO)4(PH3), in the gas", "Ions by the loss of L from Fe(CO)4L (L neutral), in the gas"], "method": {"program": "PySCF 2.15.1, with density fitting. Our own code converges most of its orbitals, by direct minimisation, moves the atoms, and does some of its sums in a faster order.", "structures": "Relaxed in ωB97X-D3(BJ) and def2-TZVP (def2-SVP on C and H past 12 atoms), with core potentials beyond Kr, and with diffuse s and p functions for an anion. Differences of its forces gave the harmonic vibrations. Hirshfeld's charges and spins rest on spherical, spin-restricted Hartree–Fock atoms in their ground configurations, with fractional fillings.", "search": "A neutral's shapes, conformers and spins were searched with the learned potential OrbMol-v2, and then with DFT. Each ion was relaxed in its likely spins, first in def2-SVP, from the neutral's structure, from forms that the potential proposed and, with up to 8 atoms, from stretched and bent ones. It's the lowest form that any start reached, even if its bonds changed. Other isomers weren't searched for, and may lie lower.", "energies": "Differences of single points on those structures, with all electrons and scalar relativity (X2C), in x2c-TZVPPall with diffuse s, p and d functions (on H, x2c-TZVPall with a diffuse s). Each electronic state is the lowest found in ωB97X-D3(BJ), and the other methods start from it. Open shells are unrestricted, and so is a singlet where that was found to lower it. The main method is ωB97M-V, whose VV10 term is added after convergence, and B2GP-PLYP is a double hybrid. Each species has the spin that is lowest in ωB97M-V, unless all three other functionals put another lower. PBE0, and r²SCAN more so, tend to spread a hole or an extra electron too widely, which makes such ions too stable. An anion counts only if it holds its electron, in ωB97M-V and at its own structure, since the energy of one that doesn't depends on the basis.", "shared_terms": "Every method's value includes the same spin–orbit shift, from two-component X2C with Boettger's screening, in a split-valence basis, with 30% exact and 70% non-collinear Slater exchange, whose spin part is scaled where a transition metal's spin would otherwise change. In tests that scaling itself lowered a state by up to 0.14 eV (2% of an ionisation energy), and which states had it isn't recorded. The shift can also miss much of a degenerate level's lowering, which matters most in small radicals of heavy metals. Adiabatic values and thresholds are for 0 K, with the same unscaled zero-point energies. Vertical ones have none. An affinity is positive where the anion lies below the neutral.", "neutrals_whose_search_was_refined_in_PBE0-D3(BJ)_in_dft": ["Fe(CO)4(PH3)", "Fe(CO)3(PH3)", "CO", "Fe(CO)4", "PH3"]}, "checks_against_measurements": ["On 24 measured vertical ionisation energies of transition metals' compounds (d⁰ and d¹⁰ halides and oxides, metallocenes and two carbonyls), ωB97M-V is off by a mean of 0.22 eV (2.3%), which passes the limit of 5% that was set beforehand, as do its trends. It had no case like this one, so this counts as unchecked.", "On 23 measured adiabatic ionisation energies of transition metals' compounds (small oxides, carbonyls, Cp compounds and three monofluorides), ωB97M-V is off by a mean of 0.22 eV (2.9%), which passes the limit of 5% that was set beforehand, as do its trends. It had no case like this one, so this counts as unchecked.", "On 36 measured adiabatic electron affinities of transition metals' compounds (mostly oxides and carbonyls, with only two halides), ωB97M-V is off by a mean of 0.20 eV (9.8%), which passes the limit of 12% that was set beforehand, as do its trends. It had no case like this one, so this counts as unchecked.", "On 14 measured vertical detachment energies (two thirds of them of metal halides' closed-shell anions), ωB97M-V is off by a mean of 0.13 eV (2.7%), but that is too few to judge. It gave no value for 1 more. Its mean signed error is -2.0%, and its largest is 0.22 eV. Its differences between related molecules are 17% off, and 5 of the 5 that are clearly not zero have the right sign. The other methods' mean errors are PBE0-D3(BJ) 11.1% on 14, r²SCAN-D4 15.0% on 14, B2GP-PLYP-D3(BJ) 5.4% on 14, CCSD(T) 1.2% on 14.", "On 16 measured thresholds of dissociative ionisation (of halomethanes, three hydrides and three carbonyls), ωB97M-V is off by a mean of 0.25 eV (2.1%), which passes the limit of 3% that was set beforehand, as do its trends. It had no case like this one, so this counts as unchecked.", "Vertical affinities and the other thresholds have no check of their own."], "check_of_the_search": "120 of these molecules, of up to 25 atoms, were drawn at random and calculated again from other starts, with twice the search. Of 63 main-group ones, 59 kept their ionisation energies and adiabatic affinity within 0.05 eV (about 0.5% of an ionisation energy), and in 1 a value changed by over 0.2 eV or only one search found the ion. Of 57 with a transition metal, 54 kept their ionisation energies and adiabatic affinity within 0.05 eV (about 0.5% of an ionisation energy), and in none a value changed by over 0.2 eV or only one search found the ion.", "check_in_a_second_code": "Psi4 1.11 repeated ωB97M-V's single points for 56 small molecules drawn at random, from its own first guess and with no search for the electronic state. Of 99 adiabatic ionisation energies and affinities, 88 agree within 0.02 eV (about 0.2% of an ionisation energy, or 1% of an affinity), and 9 differ by over 0.1 eV. In 8 of those Psi4's total energies are the higher, as they would be if it stopped in a higher state. The median difference is 0.3 meV. ", "doubts": ["Some of these results are doubtful; see the notes after them."], "ionisation": {"vertical_ionisation_energy": {"eV": {"ωB97M-V": 7.74, "PBE0-D3(BJ)": 7.91, "r²SCAN-D4": 8.17, "B2GP-PLYP-D3(BJ)": 9.31}, "agreement": "They agree on its sign, and span 1.57 eV (20% of ωB97M-V's).", "of_which_eV": {"spin–orbit": 0.0}}, "adiabatic_ionisation_energy": {"eV": {"ωB97M-V": 6.77, "PBE0-D3(BJ)": 7.07, "r²SCAN-D4": 7.49, "B2GP-PLYP-D3(BJ)": 8.8}, "agreement": "They agree on its sign, and span 2.03 eV (30% of ωB97M-V's).", "of_which_eV": {"zero-point": -0.04, "spin–orbit": 0.0}}, "the_ion's_relaxation_from_the_neutral's_structure_in_ωB97M-V_eV": -0.93, "the_orbital_that_is_emptied_in_ωB97M-V": {"percent_on": {"Fe 3d": 58, "C 2p": 18, "O 2p": 14}, "rms_radius_Å": 1.6, "without_that_electron_it_is_a": "doublet"}}, "attachment": {"adiabatic_electron_affinity": {"the_ion_is": "loosely held pieces", "eV": {"ωB97M-V": 0.93, "PBE0-D3(BJ)": 1.03, "r²SCAN-D4": 1.21, "B2GP-PLYP-D3(BJ)": -1.05}, "agreement": "They disagree on its sign, and span 2.26 eV (243% of ωB97M-V's).", "of_which_eV": {"zero-point": 0.16, "spin–orbit": 0.0}}, "anion's_vertical_detachment_energy": {"the_ion_is": "loosely held pieces", "eV": {"ωB97M-V": 2.74, "PBE0-D3(BJ)": 2.95, "r²SCAN-D4": 3.22, "B2GP-PLYP-D3(BJ)": 2.57}, "agreement": "They agree on its sign, and span 0.65 eV (24% of ωB97M-V's).", "of_which_eV": {"spin–orbit": 0.0}}, "the_extra_electron's_orbital_in_the_relaxed_anion_in_ωB97M-V": {"percent_on": {"Fe 3d": 50, "C 2p": 25, "O 2p": 16}, "rms_radius_Å": 1.7, "without_that_electron_it_is_a": "triplet"}, "notes": ["At the neutral's structure, Fe(CO)4(PH3)⁻ isn't bound in these calculations, so no vertical affinity is given.", "Fe(CO)4(PH3)⁻ has 1 stretched or broken Fe–P bond (4.41 Å). Without the long bond, its pieces are C4FeO4 (Hirshfeld charge -0.97) and PH3 (Hirshfeld charge -0.03).", "A spectrum is unlikely to show the adiabatic value, since that form is so unlike the neutral, and a barrier may lie between them.", "With its dipole of 3.2 D in ωB97M-V, the neutral may hold an electron very weakly at its own structure, farther out than these bases reach."]}, "breaking": {"a_threshold_is": "The least energy that an electron has to bring, for two parts at rest in their lowest forms. An ion can appear later than that, since no barrier or rate of breaking is calculated, and attachment happens only at the molecule's resonances, which aren't calculated either. A negative threshold means that the step gives out energy. To break a bond into neutrals or an ion pair, an electron usually has to excite the molecule first, which can take several eV more than the energy given. Only the breaks that are listed were calculated, and another, such as one within a ligand or the loss of H2 or HX, may need less.", "breaks": [{"parts": [{"species": "Fe(CO)3(PH3)", "name": "tricarbonyl(phosphine)iron", "spins": {"Fe(CO)3(PH3)": "triplet", "Fe(CO)3(PH3)⁺": "doublet", "Fe(CO)3(PH3)⁻": "doublet"}, "in_ωB97M-V_eV": {"adiabatic ionisation energy": 6.54, "adiabatic electron affinity": 1.32}}, {"species": "CO", "name": "carbon monoxide", "spins": {"CO": "singlet", "CO⁺": "doublet"}, "in_ωB97M-V_eV": {"adiabatic ionisation energy": 14.21}, "notes": ["No form of CO⁻ was found that holds its electron and lies less than 1 eV above CO, in ωB97X-D3(BJ) and without zero-point energy."]}], "thresholds": [{"bond dissociation energy at 0 K": "Fe(CO)4(PH3) → Fe(CO)3(PH3) + CO", "eV": {"ωB97M-V": 1.24, "PBE0-D3(BJ)": 1.53, "r²SCAN-D4": 1.88, "B2GP-PLYP-D3(BJ)": 3.79}, "agreement": "They agree on its sign, and span 2.55 eV (206% of ωB97M-V's).", "of_which_eV": {"zero-point": -0.2, "spin–orbit": 0.0}}, {"dissociative ionisation": "e⁻ + Fe(CO)4(PH3) → Fe(CO)3(PH3)⁺ + CO + 2 e⁻", "eV": {"ωB97M-V": 7.78, "PBE0-D3(BJ)": 8.27, "r²SCAN-D4": 8.97, "B2GP-PLYP-D3(BJ)": 10.33}, "agreement": "They agree on its sign, and span 2.55 eV (33% of ωB97M-V's).", "of_which_eV": {"zero-point": -0.14, "spin–orbit": 0.0}, "dissociation_energy_of_Fe(CO)4(PH3)⁺_into_these_in_ωB97M-V_eV": 1.01}, {"dissociative ionisation": "e⁻ + Fe(CO)4(PH3) → Fe(CO)3(PH3) + CO⁺ + 2 e⁻", "eV": {"ωB97M-V": 15.46, "PBE0-D3(BJ)": 15.51, "r²SCAN-D4": 15.72, "B2GP-PLYP-D3(BJ)": 17.81}, "agreement": "They agree on its sign, and span 2.35 eV (15% of ωB97M-V's).", "of_which_eV": {"zero-point": -0.19, "spin–orbit": 0.0}, "dissociation_energy_of_Fe(CO)4(PH3)⁺_into_these_in_ωB97M-V_eV": 8.69}, {"dissociative attachment": "e⁻ + Fe(CO)4(PH3) → Fe(CO)3(PH3)⁻ + CO", "eV": {"ωB97M-V": -0.08, "PBE0-D3(BJ)": -0.03, "r²SCAN-D4": -0.07, "B2GP-PLYP-D3(BJ)": 0.23}, "agreement": "They disagree on its sign, and span 0.31 eV (388% of ωB97M-V's).", "of_which_eV": {"zero-point": -0.18, "spin–orbit": 0.0}, "dissociation_energy_of_Fe(CO)4(PH3)⁻_into_these_in_ωB97M-V_eV": 0.85}, {"ion pair": "e⁻ + Fe(CO)4(PH3) → Fe(CO)3(PH3)⁻ + CO⁺ + e⁻", "eV": {"ωB97M-V": 14.13, "PBE0-D3(BJ)": 13.94, "r²SCAN-D4": 13.76, "B2GP-PLYP-D3(BJ)": 14.26}, "agreement": "They agree on its sign, and span 0.50 eV (4% of ωB97M-V's).", "of_which_eV": {"zero-point": -0.17, "spin–orbit": 0.0}}]}, {"parts": [{"species": "Fe(CO)4", "name": "tetracarbonyliron", "spins": {"Fe(CO)4": "triplet", "Fe(CO)4⁺": "doublet", "Fe(CO)4⁻": "doublet"}, "in_ωB97M-V_eV": {"adiabatic ionisation energy": 6.96, "adiabatic electron affinity": 1.92}}, {"species": "PH3", "name": "phosphine", "spins": {"PH3": "singlet", "PH3⁺": "doublet"}, "in_ωB97M-V_eV": {"adiabatic ionisation energy": 9.85}, "notes": ["No form of PH3⁻ was found that holds its electron and lies less than 1 eV above PH3, in ωB97X-D3(BJ) and without zero-point energy."]}], "thresholds": [{"bond dissociation energy at 0 K": "Fe(CO)4(PH3) → Fe(CO)4 + PH3", "eV": {"ωB97M-V": 1.13, "PBE0-D3(BJ)": 1.31, "r²SCAN-D4": 1.53, "B2GP-PLYP-D3(BJ)": 3.22}, "agreement": "They agree on its sign, and span 2.09 eV (185% of ωB97M-V's).", "of_which_eV": {"zero-point": -0.19, "spin–orbit": 0.0}}, {"dissociative ionisation": "e⁻ + Fe(CO)4(PH3) → Fe(CO)4⁺ + PH3 + 2 e⁻", "eV": {"ωB97M-V": 8.09, "PBE0-D3(BJ)": 8.61, "r²SCAN-D4": 9.28, "B2GP-PLYP-D3(BJ)": 10.78}, "agreement": "They agree on its sign, and span 2.69 eV (33% of ωB97M-V's).", "of_which_eV": {"zero-point": -0.16, "spin–orbit": 0.0}, "dissociation_energy_of_Fe(CO)4(PH3)⁺_into_these_in_ωB97M-V_eV": 1.32}, {"dissociative ionisation": "e⁻ + Fe(CO)4(PH3) → Fe(CO)4 + PH3⁺ + 2 e⁻", "eV": {"ωB97M-V": 10.98, "PBE0-D3(BJ)": 11.03, "r²SCAN-D4": 11.21, "B2GP-PLYP-D3(BJ)": 12.91}, "agreement": "They agree on its sign, and span 1.93 eV (18% of ωB97M-V's).", "of_which_eV": {"zero-point": -0.2, "spin–orbit": 0.0}, "dissociation_energy_of_Fe(CO)4(PH3)⁺_into_these_in_ωB97M-V_eV": 4.21}, {"dissociative attachment": "e⁻ + Fe(CO)4(PH3) → Fe(CO)4⁻ + PH3", "eV": {"ωB97M-V": -0.79, "PBE0-D3(BJ)": -0.87, "r²SCAN-D4": -1.05, "B2GP-PLYP-D3(BJ)": 1.15}, "agreement": "They disagree on its sign, and span 2.20 eV (278% of ωB97M-V's).", "of_which_eV": {"zero-point": -0.18, "spin–orbit": 0.0}, "dissociation_energy_of_Fe(CO)4(PH3)⁻_into_these_in_ωB97M-V_eV": 0.13}, {"ion pair": "e⁻ + Fe(CO)4(PH3) → Fe(CO)4⁻ + PH3⁺ + e⁻", "eV": {"ωB97M-V": 9.05, "PBE0-D3(BJ)": 8.85, "r²SCAN-D4": 8.63, "B2GP-PLYP-D3(BJ)": 10.83}, "agreement": "They agree on its sign, and span 2.20 eV (24% of ωB97M-V's).", "of_which_eV": {"zero-point": -0.19, "spin–orbit": 0.0}}]}], "notes": ["In ωB97M-V the lowest dissociative ionisation here is e⁻ + Fe(CO)4(PH3) → Fe(CO)3(PH3)⁺ + CO + 2 e⁻, at 7.78 eV. It's the lowest in the other methods too.", "In ωB97M-V the lowest dissociative attachment here is e⁻ + Fe(CO)4(PH3) → Fe(CO)4⁻ + PH3, at -0.79 eV. Another is lower in B2GP-PLYP-D3(BJ)."]}, "structures": [{"species": "Fe(CO)4(PH3)", "spin": "singlet", "in_ωB97X-D3(BJ)": {"parts": [{"part": "Fe", "count": 1, "Hirshfeld_charge_e": -0.12}, {"part": "CO", "count": 3, "distances_Å": {"Fe–C": 1.794}, "Hirshfeld_charge_e": -0.05}, {"part": "CO", "count": 1, "distances_Å": {"Fe–C": 1.795}, "Hirshfeld_charge_e": 0.02}, {"part": "PH3", "count": 1, "distances_Å": {"Fe–P": 2.196}, "Hirshfeld_charge_e": 0.26}], "angles_degrees": {"C–Fe–C": [91, 120], "C–Fe–P": [89, 180]}, "zero_point_energy_eV": 1.731, "atoms_Å": "Fe 0.000 0.000 0.000; C -0.986 -1.232 0.852; O -1.616 -2.010 1.412; C -0.801 1.388 -0.807; O -1.312 2.283 -1.307; C -0.050 -0.957 -1.518; O -0.080 -1.566 -2.482; C 1.790 -0.099 0.046; O 2.935 -0.154 0.092; P 0.062 1.171 1.857; H -0.619 0.691 2.994; H -0.446 2.487 1.855; H 1.308 1.434 2.460"}}, {"species": "Fe(CO)4(PH3)⁺", "spin": "doublet", "⟨S²⟩_in_ωB97M-V": 0.76, "spins_relaxed": ["doublet", "quartet"], "starts_relaxed": {"by the learned potential": 23, "by DFT": 3}, "in_ωB97X-D3(BJ)": {"parts": [{"part": "Fe", "count": 1, "Hirshfeld_charge_e": 0.01, "Hirshfeld_spin": 0.88}, {"part": "CO", "count": 3, "distances_Å": {"Fe–C": 1.871}, "Hirshfeld_charge_e": 0.15, "Hirshfeld_spin": 0.03}, {"part": "CO", "count": 1, "distances_Å": {"Fe–C": 1.913}, "Hirshfeld_charge_e": 0.13, "Hirshfeld_spin": 0.01}, {"part": "PH3", "count": 1, "distances_Å": {"Fe–P": 2.271}, "Hirshfeld_charge_e": 0.4, "Hirshfeld_spin": 0.02}], "angles_degrees": {"C–Fe–C": [90, 96, 98, 169], "C–Fe–P": [88, 97, 165]}, "zero_point_energy_eV": 1.691, "atoms_Å": "Fe 0.000 0.000 0.000; C 1.270 -0.718 1.171; O 2.032 -1.172 1.869; C -1.423 0.858 -0.859; O -2.286 1.356 -1.389; C 0.564 -1.001 -1.529; O 0.886 -1.602 -2.429; C 1.085 1.501 -0.275; O 1.743 2.398 -0.456; P -1.488 -1.522 0.794; H -2.162 -1.173 1.979; H -2.567 -1.864 -0.038; H -0.992 -2.793 1.131"}}, {"species": "Fe(CO)4(PH3)⁻", "spin": "doublet", "⟨S²⟩_in_ωB97M-V": 0.78, "starts_relaxed": {"by the learned potential": 17, "by DFT": 3}, "in_ωB97X-D3(BJ)": {"parts": [{"part": "Fe", "count": 1, "Hirshfeld_charge_e": -0.15, "Hirshfeld_spin": 0.83}, {"part": "CO", "count": 3, "distances_Å": {"Fe–C": 1.782}, "Hirshfeld_charge_e": -0.21, "Hirshfeld_spin": 0.06}, {"part": "CO", "count": 1, "distances_Å": {"Fe–C": 1.774}, "Hirshfeld_charge_e": -0.18, "Hirshfeld_spin": -0.01}, {"part": "PH3", "count": 1, "distances_Å": {"Fe–P": 4.407}, "Hirshfeld_charge_e": -0.03, "Hirshfeld_spin": 0.0}], "angles_degrees": {"C–Fe–C": [98, 99, 118], "C–Fe–P": [60, 66, 75, 162]}, "zero_point_energy_eV": 1.576, "atoms_Å": "Fe 0.000 0.000 0.000; C -1.040 -0.761 1.231; O -1.659 -1.252 2.085; C 0.020 1.781 -0.087; O 0.082 2.942 -0.108; C 0.315 -0.905 -1.508; O 0.570 -1.506 -2.469; C 1.566 -0.245 0.796; O 2.587 -0.403 1.325; P 0.145 1.372 4.186; H -0.013 1.344 2.778; H 0.518 0.007 4.275; H 1.485 1.840 4.142"}}], "notes_on_the_results": {"doubts": ["ωB97M-V lies 0.52 eV outside the other functionals' range for e⁻ + Fe(CO)4(PH3) → Fe(CO)4⁺ + PH3 + 2 e⁻ (and over 0.3 eV for 1 more threshold), so the main value is unsure. In smaller compounds of transition metals where it did so, CCSD(T) usually lay towards the others.", "The double hybrid lies 2.09 eV outside the other functionals' range for e⁻ + Fe(CO)4(PH3) → Fe(CO)3(PH3) + CO⁺ + 2 e⁻ (and over 0.6 eV for the vertical ionisation energy, the adiabatic ionisation energy, the adiabatic electron affinity and 7 more thresholds). Either side may be wrong, as where one determinant describes a species badly.", "In the reference determinant of B2GP-PLYP-D3(BJ), Fe(CO)4(PH3)⁻ is a mixture of spins (⟨S²⟩ is 1.77, against 0.75 for a pure doublet), which makes B2GP-PLYP-D3(BJ) less sure.", "The methods disagree on the spin of Fe(CO)3(PH3): the singlet is lower in B2GP-PLYP-D3(BJ), by up to 1.57 eV. The relaxed Fe(CO)3(PH3) is taken as the triplet in every method.", "In the reference determinant of B2GP-PLYP-D3(BJ), Fe(CO)3(PH3) is a mixture of spins (⟨S²⟩ is 2.60, against 2.00 for a pure triplet), which makes B2GP-PLYP-D3(BJ) less sure.", "The methods disagree on the spin of Fe(CO)3(PH3)⁺: the quartet is lower in ωB97M-V, by up to 0.10 eV. The relaxed Fe(CO)3(PH3)⁺ is taken as the doublet in every method.", "In the reference determinant of B2GP-PLYP-D3(BJ), Fe(CO)3(PH3)⁻ is a mixture of spins (⟨S²⟩ is 1.06, against 0.75 for a pure doublet), which makes B2GP-PLYP-D3(BJ) less sure.", "The methods disagree on the spin of Fe(CO)4: the singlet is lower in B2GP-PLYP-D3(BJ), by up to 1.11 eV. The relaxed Fe(CO)4 is taken as the triplet in every method.", "In the reference determinant of B2GP-PLYP-D3(BJ), Fe(CO)4 is a mixture of spins (⟨S²⟩ is 2.44, against 2.00 for a pure triplet), which makes B2GP-PLYP-D3(BJ) less sure.", "The methods disagree on the spin of Fe(CO)4⁺: the quartet is lower in ωB97M-V, by up to 0.05 eV. The relaxed Fe(CO)4⁺ is taken as the doublet in every method.", "In the reference determinant of B2GP-PLYP-D3(BJ), Fe(CO)4⁻ is a mixture of spins (⟨S²⟩ is 1.73, against 0.75 for a pure doublet), which makes B2GP-PLYP-D3(BJ) less sure.", "In the reference determinant of B2GP-PLYP-D3(BJ), Fe(CO)4(PH3) at the anion's structure is a mixture of spins (⟨S²⟩ is 2.32, against 2.00 for a pure triplet), which makes B2GP-PLYP-D3(BJ) less sure."]}, "run_times": ["ωB97X-D3(BJ) relaxations of a neutral species, with its vibrations, and its single points in four functionals and with spin–orbit coupling, and its ions at that structure, its Hartree–Fock orbitals and its dipole in small fields, in PySCF, 3 runs (9 to 13 atoms): 1,312 to 2,357 s each on 8 vCPUs (AMD EPYC).", "search over the ions' shapes, conformers and spins, with the learned potential OrbMol-v2, 4 runs (4 to 13 atoms): 14 to 68 s each on 4 vCPUs (AMD EPYC).", "ωB97X-D3(BJ) relaxations of a cation, with its vibrations, and its single points in four functionals and with spin–orbit coupling, in PySCF, 3 runs (9 to 13 atoms): 1,771 to 1,898 s each on 8 vCPUs (AMD EPYC, Intel Xeon).", "ωB97X-D3(BJ) relaxations of an anion, with its vibrations, and its single points in four functionals and with spin–orbit coupling, in PySCF, 3 runs (9 to 13 atoms): 2,310 to 3,718 s each on 8 vCPUs (AMD EPYC).", "ωB97X-D3(BJ) relaxations of a neutral species, with its vibrations, and its single points in four functionals and with spin–orbit coupling, and its ions at that structure, its Hartree–Fock orbitals and its dipole in small fields, in PySCF, 2 runs (2 to 4 atoms): 21 to 26 s each on 4 vCPUs (AMD EPYC).", "ωB97X-D3(BJ) relaxations of a cation, with its vibrations, and its single points in four functionals and with spin–orbit coupling, in PySCF, 2 runs (2 to 4 atoms): 25 to 26 s each on 4 vCPUs (AMD EPYC).", "ωB97X-D3(BJ) relaxations of an anion, in PySCF, 2 runs (2 to 4 atoms): 14 to 18 s each on 4 vCPUs (AMD EPYC)."]}